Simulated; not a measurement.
{"series": "Ta through openings in monolayer 1T-HfS₂", "what_changes": "the opening", "about": "These values are gathered from the members' own records, and the series may have further members that aren't given here. A pair of members is compared in the methods that have both. The methods disagree on it if two put it in opposite orders, each by more than any stated margin, and it's otherwise too close to tell if one is within that margin. Signs are counted likewise. A percentage is null where the mean size is within the margin. Agreement between methods doesn't show that they're right.", "quantities": [{"quantity": "the barrier for one neutral atom to pass through, from where it lands on the upper face (0 where it falls into the opening; a low one can hide a deep trap, as it leaves out the energy to get away), in eV", "methods_and_checks": ["Plane-wave PAW DFT in our DFT code, on a neutral, free-standing sheet. r²SCAN+rVV10 (in TaS₂ and NbS₂, rev-vdW-DF2) relaxed the minima and paths, which the learned potential PET-MAD-S 1.6 proposed, and the other functionals are single points at its structures. The barriers are unchecked, as we found no measured one for a metal's passage through a known opening. Against related measurements, mostly on supported sheets or bulk crystals, r²SCAN+rVV10 missed two of our marks. Taking a top under the free atom's energy plus 0.3 eV as passable, it gave 4 of 5 reported outcomes (3 of them inferred with DFT's help), but not the only one that was blocked, Au at bilayer silica. For K on graphene it gave a binding 46% (0.46 eV) stronger, and a height just over 7% lower, than those on graphite, against marks of 25% and 7%. It met our marks on 6 bond lengths in graphene's holes (1.2% off on average; 4 are EXAFS fits of N-doped carbon powders) and on adatoms' sites and magnetism (5 of 6 right, but not Co's site). The search can miss a lower path or minimum. A second one, with other random starts and twice the effort, moved 5 of 58 random cases' barriers by over 0.1 eV: one down by 0.4 eV (53%), and four up by 8 to 14%. Another learned potential led DFT to a barrier over 0.1 eV lower in 2 of 27 (by 4 to 5%), and to such a deeper minimum in 1 of 28 (by 7% of its binding). Cells about twice as large moved 10 barriers by 0.05 eV on average (1.5% of their mean, but 45% of the smallest), and their binding energies by up to 7%, though the cases that depend most on the k-mesh weren't among them. In 4 cases VASP, on the same structures, differed by up to 0.02 eV in the barrier (at most 8%) and up to 0.13 eV in the binding energy (29% of that one)."], "members": [{"member": "no defect", "note": "The finer k-mesh moved r²SCAN+rVV10's binding energy from 5.62 to 5.16 eV, so it probably depends on the cell's size too. The finer k-mesh moved r²SCAN+rVV10's barrier from 2.45 to 2.78 eV, so it probably depends on the cell's size too.", "r²SCAN+rVV10": 2.78, "HSE06+rVV10": 2.85, "rev-vdW-DF2": 2.35, "RPBE": 2.39}, {"member": "one S vacancy in the upper face", "r²SCAN+rVV10": 2.35, "HSE06+rVV10": 2.45, "rev-vdW-DF2": 1.96, "RPBE": 2.21}, {"member": "two S vacancies, one in each face and as close as they can be", "r²SCAN+rVV10": 1.89, "HSE06+rVV10": 2.16, "rev-vdW-DF2": 1.55, "RPBE": 1.88}], "agreement": {"margin": 0.1, "all methods": {"on_each_member's_sign": {"agree": 3, "disagree": 0}, "on_each_pair's_order": {"agree": 3, "disagree": 0}}, "HSE06+rVV10 against r²SCAN+rVV10": {"on_each_member's_sign": {"agree": 3, "disagree": 0}, "on_each_pair's_order": {"agree": 3, "disagree": 0}, "mean_difference": 0.147, "mean_absolute_difference_as_percent_of_the_mean_size": 6.3, "mean_absolute_difference_in_changes_between_members_as_percent_of_their_mean_size": 22.5}, "rev-vdW-DF2 against r²SCAN+rVV10": {"on_each_member's_sign": {"agree": 3, "disagree": 0}, "on_each_pair's_order": {"agree": 3, "disagree": 0}, "mean_difference": -0.387, "mean_absolute_difference_as_percent_of_the_mean_size": 16.5, "mean_absolute_difference_in_changes_between_members_as_percent_of_their_mean_size": 10.1}, "RPBE against r²SCAN+rVV10": {"on_each_member's_sign": {"agree": 3, "disagree": 0}, "on_each_pair's_order": {"agree": 3, "disagree": 0}, "mean_difference": -0.18, "mean_absolute_difference_as_percent_of_the_mean_size": 7.7, "mean_absolute_difference_in_changes_between_members_as_percent_of_their_mean_size": 42.7}}}, {"quantity": "the atom's binding energy in the deepest minimum that was found at the opening with the sheet's atoms in their places, from the free atom (positive where it binds), in eV", "methods_and_checks": ["Plane-wave PAW DFT in our DFT code, on a neutral, free-standing sheet. r²SCAN+rVV10 (in TaS₂ and NbS₂, rev-vdW-DF2) relaxed the minima and paths, which the learned potential PET-MAD-S 1.6 proposed, and the other functionals are single points at its structures. The barriers are unchecked, as we found no measured one for a metal's passage through a known opening. Against related measurements, mostly on supported sheets or bulk crystals, r²SCAN+rVV10 missed two of our marks. Taking a top under the free atom's energy plus 0.3 eV as passable, it gave 4 of 5 reported outcomes (3 of them inferred with DFT's help), but not the only one that was blocked, Au at bilayer silica. For K on graphene it gave a binding 46% (0.46 eV) stronger, and a height just over 7% lower, than those on graphite, against marks of 25% and 7%. It met our marks on 6 bond lengths in graphene's holes (1.2% off on average; 4 are EXAFS fits of N-doped carbon powders) and on adatoms' sites and magnetism (5 of 6 right, but not Co's site). The search can miss a lower path or minimum. A second one, with other random starts and twice the effort, moved 5 of 58 random cases' barriers by over 0.1 eV: one down by 0.4 eV (53%), and four up by 8 to 14%. Another learned potential led DFT to a barrier over 0.1 eV lower in 2 of 27 (by 4 to 5%), and to such a deeper minimum in 1 of 28 (by 7% of its binding). Cells about twice as large moved 10 barriers by 0.05 eV on average (1.5% of their mean, but 45% of the smallest), and their binding energies by up to 7%, though the cases that depend most on the k-mesh weren't among them. In 4 cases VASP, on the same structures, differed by up to 0.02 eV in the barrier (at most 8%) and up to 0.13 eV in the binding energy (29% of that one)."], "members": [{"member": "no defect", "note": "The finer k-mesh moved r²SCAN+rVV10's binding energy from 5.62 to 5.16 eV, so it probably depends on the cell's size too. The finer k-mesh moved r²SCAN+rVV10's barrier from 2.45 to 2.78 eV, so it probably depends on the cell's size too.", "r²SCAN+rVV10": 5.16, "HSE06+rVV10": 5.09, "rev-vdW-DF2": 5.51, "RPBE": 4.68}, {"member": "one S vacancy in the upper face", "r²SCAN+rVV10": 5.88, "HSE06+rVV10": 5.96, "rev-vdW-DF2": 5.95, "RPBE": 5.15}, {"member": "two S vacancies, one in each face and as close as they can be", "r²SCAN+rVV10": 6.07, "HSE06+rVV10": 6.19, "rev-vdW-DF2": 6.02, "RPBE": 5.26}], "agreement": {"margin": 0.1, "all methods": {"on_each_member's_sign": {"agree": 3, "disagree": 0}, "on_each_pair's_order": {"agree": 2, "disagree": 0, "too_close_to_tell": 1}}, "HSE06+rVV10 against r²SCAN+rVV10": {"on_each_member's_sign": {"agree": 3, "disagree": 0}, "on_each_pair's_order": {"agree": 3, "disagree": 0}, "mean_difference": 0.0433, "mean_absolute_difference_as_percent_of_the_mean_size": 1.6, "mean_absolute_difference_in_changes_between_members_as_percent_of_their_mean_size": 20.9}, "rev-vdW-DF2 against r²SCAN+rVV10": {"on_each_member's_sign": {"agree": 3, "disagree": 0}, "on_each_pair's_order": {"agree": 2, "disagree": 0, "too_close_to_tell": 1}, "mean_difference": 0.123, "mean_absolute_difference_as_percent_of_the_mean_size": 2.7, "mean_absolute_difference_in_changes_between_members_as_percent_of_their_mean_size": 44.0}, "RPBE against r²SCAN+rVV10": {"on_each_member's_sign": {"agree": 3, "disagree": 0}, "on_each_pair's_order": {"agree": 3, "disagree": 0}, "mean_difference": -0.673, "mean_absolute_difference_as_percent_of_the_mean_size": 11.8, "mean_absolute_difference_in_changes_between_members_as_percent_of_their_mean_size": 36.3}}}]}